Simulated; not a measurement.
{"formula": "Ti3TaO8", "space_group": "P1", "property": "spontaneous polarisation and its reversal", "method": {"name": "r²SCAN+U (U = 1.4 eV on Ti), with a search for a non-polar structure from which the Berry phase could be followed, at 0 K", "program": "The DFT code, with our own scripts for that search", "known_error": "The error of these figures isn't known, since our tests against measurement counted no such run."}, "notes": ["Of two possible references that were found, DFT was given only the one that a learned potential, PET-OMat, chose after relaxing each itself. No value here is the potential's.", "The values leave out spin–orbit coupling.", "The remaining notes are on the crystal's structure and ground state.", "The crystal's structure is within 0.1 Å of space group P2.", "r²SCAN+U can choose the wrong magnetic order, or give one to a crystal that really has none.", "A U can give moments to a compound with one d electron that really has none, as it does the metal SrVO₃, and VO₂, whose ions really pair.", "With a U, an order of the d orbitals can distort a crystal far more than it really does."], "caution": "The crystal's structure or ground state is in some doubt; see the notes after the results.", "values": {"spontaneous_polarisation_μC_per_cm2": null, "switching_barrier_upper_bound_meV_per_atom": null, "polar_well_depth_upper_bound_meV_per_atom": null, "ideal_switching_field_upper_bound_MV_per_cm": null, "reference_energy_above_the_crystal_meV_per_atom": null, "reference_structure": {"space_group": "P-1", "cell": {"a": 4.922, "b": 4.941, "c": 4.966, "alpha": 92.09, "beta": 92.23, "gamma": 90.69}, "sites": [["Ti", "1a", 0, 0, 0], ["Ti", "1e", 0.5, 0.5, 0], ["Ti", "1f", 0.5, 0, 0.5], ["Ta", "1g", 0, 0.5, 0.5], ["O", "2i", 0.1468, 0.3398, 0.168], ["O", "2i", 0.1646, 0.1689, 0.6687], ["O", "2i", 0.3325, 0.8497, 0.1556], ["O", "2i", 0.3459, 0.673, 0.6423]]}}, "structure": {"cell": {"a": 4.62, "b": 5.01, "c": 5.576, "alpha": 90.47, "beta": 90.28, "gamma": 90.18}, "sites": [["Ti", "1a", 0, 0, 0], ["Ti", "1a", 0.0027, 0.4872, 0.6712], ["Ti", "1a", 0.4985, 0.498, 0.155], ["Ta", "1a", 0.5053, 0.9932, 0.5007], ["O", "1a", 0.2336, 0.6601, 0.9481], ["O", "1a", 0.2402, 0.1475, 0.7196], ["O", "1a", 0.2751, 0.1636, 0.2097], ["O", "1a", 0.2889, 0.6658, 0.4364], ["O", "1a", 0.7277, 0.3238, 0.4442], ["O", "1a", 0.7365, 0.8236, 0.206], ["O", "1a", 0.7732, 0.3174, 0.9574], ["O", "1a", 0.7787, 0.8385, 0.7122]], "relaxed_in": "r²SCAN+U (U = 1.4 eV on Ti)", "starting_structure": "a guess, made by putting other elements into another crystal's structure, and relaxing or resizing it with learned potentials"}, "ground_state": {"method": "r²SCAN+U", "program": "dft", "energy_above_hull_meV_per_atom": 11, "magnetic_order": "antiferromagnetic", "kind_of_order_is_decided_in_this_method": false}, "notes_on_the_results": {"notes": ["No polarisation or barrier is given. The reference is a non-polar structure halfway to the reversed crystal, but its moments aren't the crystal's. Routes that move the atoms far, as a large turn of a group does, or that shear the cell much, as sliding layers do, aren't tried.", "Relaxed with its symmetry held, the reference came out 179 meV per atom above the crystal. It is given with its own axes, origin and order of sites.", "With a U this crystal's electrons have several states, which weren't searched again in the reference. That could therefore lie lower, so its energy, the well's depth and the field aren't given as values.", "The remaining notes are on the crystal's structure and ground state.", "The crystal's relaxation began in space group P2 with 12 atoms in the primitive cell, and didn't keep that symmetry.", "The magnetic order is undecided, since the lowest states are too close to rank with confidence.", "The gap depends on the order: in r²SCAN+U and on the same k-points, another state, with a net moment of 1.0 μB per formula unit, has a gap that is 0.16 eV narrower."]}, "run_times": {"this_property": ["The learned potential PET-OMat, screening of polarisation-switching paths (24 atoms, 2 paths): 17 s on 4 vCPUs (Intel Xeon).", "r²SCAN+U relaxation, with its SCF unconverged (24 atoms, 80 k-points, spin-polarised, 7 steps): 14 min on 16 vCPUs (AMD EPYC).", "r²SCAN+U relaxation, unconverged (24 atoms, 80 k-points, spin-polarised, 30 steps): 31 min on 32 vCPUs (AMD EPYC).", "r²SCAN+U relaxation, 2 runs (24 atoms, spin-polarised): 2.9 min (160 k-points, 2 steps) and 6.0 min (72 k-points, 11 steps) on 16 vCPUs.", "r²SCAN+U single point (12 atoms, 320 k-points, spin-polarised): 86 s on 16 vCPUs (AMD EPYC).", "r²SCAN+U single point with band energies, 2 runs (12 atoms, 320 k-points, spin-polarised): 51 s (bands at 537 k-points) and 88 s (bands at 59 k-points) on 16 vCPUs (AMD EPYC).", "Together these used 24 vCPU-hours."]}}